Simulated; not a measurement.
{"formula": "YAgHfS4", "space_group": "Imma", "property": "Raman spectrum", "method": {"name": "harmonic modes at Γ, from force constants, Born charges and Raman tensors by perturbation theory in r²SCAN, with Placzek's formula for a powder's areas at 532 nm and 300 K, off resonance", "program": "The DFT code, with our own scripts for the modes, their symmetries and their areas", "known_error": "In our tests on 40 insulators, half of 110 measured Raman lines were met within 1.4%, and nine in ten within 7%; the line of largest area was the one that is measured strongest in 8 of 10 crystals (whose spectra we took from memory), and no efficiency was set against a measured one."}, "notes": ["Strongest means of largest area. Widths aren't calculated, and a narrow line may stand taller.", "Only a few kinds of bond are examined in naming a mode's motion, so it may also stretch others.", "The values leave out spin–orbit coupling.", "The remaining notes are on the crystal's structure and ground state.", "r²SCAN puts Cu's and Ag's filled d levels too high, so such a compound's gap is typically 0.6 to 1.1 eV too narrow, and can close."], "caution": "Some of these results are doubtful; see the notes after them.", "structure": {"cell": {"a": 7.56, "b": 7.89, "c": 11.002}, "sites": [["Ag", "4e", 0, 0.25, 0.6291], ["Y", "4a", 0, 0, 0], ["Hf", "4c", 0.25, 0.25, 0.25], ["S", "8h", 0, 0.0276, 0.249], ["S", "8i", 0.2439, 0.25, 0.0198]], "relaxed_in": "r²SCAN", "starting_structure": "a calculated one from the Alexandria database"}, "values": {"lines_allowed_by_symmetry": 15, "strongest_line_cm-1": 349, "strongest_line_percent_of_area": 26, "strongest_line_efficiency_1e-9_per_cm_per_sr": 1200, "total_efficiency_1e-9_per_cm_per_sr": 4800, "lines": [{"frequency_cm-1": 70, "symmetry": "B3g", "area_percent_of_strongest": 65, "kinetic_energy_and_motion": "Ag 99%"}, {"frequency_cm-1": 76, "symmetry": "B2g", "area_percent_of_strongest": 22, "kinetic_energy_and_motion": "Ag 98%"}, {"frequency_cm-1": 76, "symmetry": "Ag", "area_percent_of_strongest": 45, "kinetic_energy_and_motion": "Ag 98%"}, {"frequency_cm-1": 211, "symmetry": "B3g", "area_percent_of_strongest": "<1", "kinetic_energy_and_motion": "S 100%"}, {"frequency_cm-1": 220, "symmetry": "B1g", "area_percent_of_strongest": "<1", "kinetic_energy_and_motion": "S 100%"}, {"frequency_cm-1": 226, "symmetry": "B2g", "area_percent_of_strongest": 1, "kinetic_energy_and_motion": "S 100%; stretches Hf–S"}, {"frequency_cm-1": 229, "symmetry": "Ag", "area_percent_of_strongest": 26, "kinetic_energy_and_motion": "S 100%"}, {"frequency_cm-1": 234, "symmetry": "B1g", "area_percent_of_strongest": 41, "kinetic_energy_and_motion": "S 100%; stretches Hf–S"}, {"frequency_cm-1": 261, "symmetry": "B3g", "area_percent_of_strongest": 6, "kinetic_energy_and_motion": "S 99%"}, {"frequency_cm-1": 269, "symmetry": "B2g", "area_percent_of_strongest": 15, "kinetic_energy_and_motion": "S 99%; stretches Ag–S and Hf–S"}, {"frequency_cm-1": 278, "symmetry": "Ag", "area_percent_of_strongest": 17, "kinetic_energy_and_motion": "S 99%; stretches Hf–S and Ag–S"}, {"frequency_cm-1": 295, "symmetry": "B3g", "area_percent_of_strongest": 25, "kinetic_energy_and_motion": "S 99%; stretches Ag–S"}, {"frequency_cm-1": 308, "symmetry": "Ag", "area_percent_of_strongest": 14, "kinetic_energy_and_motion": "S 99%"}, {"frequency_cm-1": 328, "symmetry": "B2g", "area_percent_of_strongest": 11, "kinetic_energy_and_motion": "S 99%; stretches Hf–S"}, {"frequency_cm-1": 349, "symmetry": "Ag", "area_percent_of_strongest": 100, "kinetic_energy_and_motion": "S 100%; stretches Ag–S and Hf–S"}], "optical_modes_by_where_symmetry_allows_them": {"Raman": "5Ag + 2B1g + 4B2g + 4B3g", "infrared": "8B1u + 6B2u + 6B3u", "neither Raman nor infrared": "4Au"}, "mean_electronic_permittivity": 6.88}, "ground_state": {"method": "r²SCAN", "program": "dft", "energy_above_hull_meV_per_atom": 0, "magnetic_order": "none"}, "notes_on_the_results": {"notes": ["The line at 70 cm⁻¹ is 65% as strong as the strongest, so the calculation's error could make them change places.", "In the vibration at 349 cm⁻¹, with the largest move of an atom taken as 0.1 Å, the first-order changes of length include +0.06 to +0.08 Å for Hf–S (2.53 to 2.58 Å long, and changing most at 2.53), −0.10 to −0.09 Å for Ag–S (2.54 to 2.57 Å long) and +0.03 Å for Y–S (2.71 to 2.75 Å long).", "For the three strongest lines, the sites with at least 15% of the kinetic energy are: S1 (52%) and S2 (47%) in the Ag line at 349 cm⁻¹; Ag (99%) in the B3g line at 70 cm⁻¹; Ag (98%) in the Ag line at 76 cm⁻¹. An element's sites are numbered in the structure's order.", "With a least direct gap of only 1.08 eV in r²SCAN, the Raman strengths are rough, and in our test a gap of 1.2 eV gave ZnO the wrong strongest line. They grow fast as a gap narrows, so any error in the gap shows in them, and a laser of 2.33 eV that is near the real gap, or above it, gives other strengths, by resonance.", "A separate calculation of its harmonic spectrum, by frozen waves, found no imaginary mode at its own wavevectors."]}, "run_times": {"this_property": ["r²SCAN DFPT Γ-point phonons, permittivity and Born charges with their ground state (14 atoms, 72 k-points, further k-points of its own for the field's response): 2.5 min on 16 vCPUs (AMD EPYC).", "r²SCAN DFPT Raman tensors and χ⁽²⁾ with their ground state (14 atoms, 3×3×3 k-mesh, 6×6×6 k-mesh for the density and further k-points of its own for the field's response): 9.6 min on 16 vCPUs (Intel Xeon).", "Together these used 3.2 vCPU-hours."]}}